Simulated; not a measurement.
{"formula": "Ca8Zn4Ge5Si3O28", "space_group": "P1", "property": "electric field gradients and quadrupole couplings", "method": {"name": "r²SCAN", "program": "dft", "known_error": "In our tests on 74 crystals, 83 quadrupole couplings of various elements lay typically 10% from the measured ones, and within 25% four times in five, though small ones can be far off."}, "notes": ["The gradients are for atoms at rest. Vzz is the tensor's principal value of largest size. A coupling is the size of eQVzz/h, for the isotope's tabulated quadrupole moment Q (Stone, IAEA, INDC(NDS)-0833, 2021). A site's number counts its element's sites in the structure's order.", "The remaining notes are on the crystal's structure and ground state.", "The gap in r²SCAN is typically 20 to 30% too narrow, by our tests."], "caution": "Some of these results are doubtful; see the notes after them.", "values": {"sites": {"Ca1": {"Vzz_1e21_V_per_m2": 2.63, "asymmetry": 0.64, "isotope": "43Ca", "quadrupole_coupling_size_MHz": 2.59, "highest_NQR_line_MHz": 0.532}, "Ca2": {"Vzz_1e21_V_per_m2": 2.58, "asymmetry": 0.99, "isotope": "43Ca", "quadrupole_coupling_size_MHz": 2.55, "highest_NQR_line_MHz": 0.488}, "Ca3": {"Vzz_1e21_V_per_m2": -3.18, "asymmetry": 0.95, "isotope": "43Ca", "quadrupole_coupling_size_MHz": 3.13, "highest_NQR_line_MHz": 0.606}, "Ca4": {"Vzz_1e21_V_per_m2": 3.11, "asymmetry": 0.85, "isotope": "43Ca", "quadrupole_coupling_size_MHz": 3.06, "highest_NQR_line_MHz": 0.605}, "Ca5": {"Vzz_1e21_V_per_m2": 2.82, "asymmetry": 0.66, "isotope": "43Ca", "quadrupole_coupling_size_MHz": 2.79, "highest_NQR_line_MHz": 0.57}, "Ca6": {"Vzz_1e21_V_per_m2": 2.65, "asymmetry": 0.9, "isotope": "43Ca", "quadrupole_coupling_size_MHz": 2.61, "highest_NQR_line_MHz": 0.51}, "Ca7": {"Vzz_1e21_V_per_m2": -2.73, "asymmetry": 0.98, "isotope": "43Ca", "quadrupole_coupling_size_MHz": 2.7, "highest_NQR_line_MHz": 0.519}, "Ca8": {"Vzz_1e21_V_per_m2": -2.61, "asymmetry": 0.97, "isotope": "43Ca", "quadrupole_coupling_size_MHz": 2.58, "highest_NQR_line_MHz": 0.497}, "Zn1": {"Vzz_1e21_V_per_m2": -5.41, "asymmetry": 0.59, "Vzz_axis": "at 27° to its shortest bond (to O)", "isotope": "67Zn", "quadrupole_coupling_size_MHz": 16.0, "highest_NQR_line_MHz": 4.52}, "Zn2": {"Vzz_1e21_V_per_m2": -5.81, "asymmetry": 0.54, "Vzz_axis": "at 23° to its shortest bond (to O)", "isotope": "67Zn", "quadrupole_coupling_size_MHz": 17.1, "highest_NQR_line_MHz": 4.89}, "Zn3": {"Vzz_1e21_V_per_m2": -5.87, "asymmetry": 0.44, "Vzz_axis": "at 24° to its shortest bond (to O)", "isotope": "67Zn", "quadrupole_coupling_size_MHz": 17.3, "highest_NQR_line_MHz": 5.02}, "Zn4": {"Vzz_1e21_V_per_m2": -6.09, "asymmetry": 0.38, "Vzz_axis": "at 24° to its shortest bond (to O)", "isotope": "67Zn", "quadrupole_coupling_size_MHz": 18.0, "highest_NQR_line_MHz": 5.25}, "Ge1": {"Vzz_1e21_V_per_m2": -8.15, "asymmetry": 0.67, "isotope": "73Ge", "quadrupole_coupling_size_MHz": 38.6, "highest_NQR_line_MHz": 6.2}, "Ge2": {"Vzz_1e21_V_per_m2": 7.35, "asymmetry": 0.49, "isotope": "73Ge", "quadrupole_coupling_size_MHz": 34.8, "highest_NQR_line_MHz": 5.69}, "Ge3": {"Vzz_1e21_V_per_m2": 7.16, "asymmetry": 0.51, "isotope": "73Ge", "quadrupole_coupling_size_MHz": 33.9, "highest_NQR_line_MHz": 5.53}, "Ge4": {"Vzz_1e21_V_per_m2": 6.83, "asymmetry": 0.55, "isotope": "73Ge", "quadrupole_coupling_size_MHz": 32.3, "highest_NQR_line_MHz": 5.26}, "Ge5": {"Vzz_1e21_V_per_m2": 7.35, "asymmetry": 0.5, "isotope": "73Ge", "quadrupole_coupling_size_MHz": 34.8, "highest_NQR_line_MHz": 5.69}, "Si1": {"Vzz_1e21_V_per_m2": -2.95, "asymmetry": 0.73}, "Si2": {"Vzz_1e21_V_per_m2": -3.04, "asymmetry": 0.66}, "Si3": {"Vzz_1e21_V_per_m2": -2.99, "asymmetry": 0.69}, "O1": {"Vzz_1e21_V_per_m2": 3.8, "asymmetry": 0.39, "isotope": "17O", "quadrupole_coupling_size_MHz": 2.35, "highest_NQR_line_MHz": 0.685}, "O2": {"Vzz_1e21_V_per_m2": 8.22, "asymmetry": 0.41, "isotope": "17O", "quadrupole_coupling_size_MHz": 5.09, "highest_NQR_line_MHz": 1.48}, "O3": {"Vzz_1e21_V_per_m2": 8.29, "asymmetry": 0.41, "isotope": "17O", "quadrupole_coupling_size_MHz": 5.13, "highest_NQR_line_MHz": 1.49}, "O4": {"Vzz_1e21_V_per_m2": 9.38, "asymmetry": 0.14, "isotope": "17O", "quadrupole_coupling_size_MHz": 5.8, "highest_NQR_line_MHz": 1.73}, "O5": {"Vzz_1e21_V_per_m2": 8.28, "asymmetry": 0.61, "isotope": "17O", "quadrupole_coupling_size_MHz": 5.12, "highest_NQR_line_MHz": 1.44}, "O6": {"Vzz_1e21_V_per_m2": 6.4, "asymmetry": 0.94, "isotope": "17O", "quadrupole_coupling_size_MHz": 3.96, "highest_NQR_line_MHz": 1.06}, "O7": {"Vzz_1e21_V_per_m2": 8.49, "asymmetry": 0.74, "isotope": "17O", "quadrupole_coupling_size_MHz": 5.26, "highest_NQR_line_MHz": 1.45}, "O8": {"Vzz_1e21_V_per_m2": 8.73, "asymmetry": 0.46, "isotope": "17O", "quadrupole_coupling_size_MHz": 5.4, "highest_NQR_line_MHz": 1.56}, "O9": {"Vzz_1e21_V_per_m2": 9.85, "asymmetry": 0.06, "isotope": "17O", "quadrupole_coupling_size_MHz": 6.1, "highest_NQR_line_MHz": 1.83}, "O10": {"Vzz_1e21_V_per_m2": 9.64, "asymmetry": 0.03, "isotope": "17O", "quadrupole_coupling_size_MHz": 5.97, "highest_NQR_line_MHz": 1.79}, "O11": {"Vzz_1e21_V_per_m2": 8.89, "asymmetry": 0.43, "isotope": "17O", "quadrupole_coupling_size_MHz": 5.5, "highest_NQR_line_MHz": 1.6}, "O12": {"Vzz_1e21_V_per_m2": 8.43, "asymmetry": 0.73, "isotope": "17O", "quadrupole_coupling_size_MHz": 5.22, "highest_NQR_line_MHz": 1.44}, "O13": {"Vzz_1e21_V_per_m2": -4.19, "asymmetry": 0.58, "isotope": "17O", "quadrupole_coupling_size_MHz": 2.59, "highest_NQR_line_MHz": 0.736}, "O14": {"Vzz_1e21_V_per_m2": 5.5, "asymmetry": 0.61, "isotope": "17O", "quadrupole_coupling_size_MHz": 3.4, "highest_NQR_line_MHz": 0.96}, "O15": {"Vzz_1e21_V_per_m2": 3.87, "asymmetry": 0.42, "isotope": "17O", "quadrupole_coupling_size_MHz": 2.4, "highest_NQR_line_MHz": 0.696}, "O16": {"Vzz_1e21_V_per_m2": 8.2, "asymmetry": 0.42, "isotope": "17O", "quadrupole_coupling_size_MHz": 5.07, "highest_NQR_line_MHz": 1.47}, "O17": {"Vzz_1e21_V_per_m2": 7.9, "asymmetry": 0.46, "isotope": "17O", "quadrupole_coupling_size_MHz": 4.89, "highest_NQR_line_MHz": 1.41}, "O18": {"Vzz_1e21_V_per_m2": 3.76, "asymmetry": 0.35, "isotope": "17O", "quadrupole_coupling_size_MHz": 2.33, "highest_NQR_line_MHz": 0.683}, "O19": {"Vzz_1e21_V_per_m2": 5.39, "asymmetry": 0.62, "isotope": "17O", "quadrupole_coupling_size_MHz": 3.34, "highest_NQR_line_MHz": 0.94}, "O20": {"Vzz_1e21_V_per_m2": -4.2, "asymmetry": 0.56, "isotope": "17O", "quadrupole_coupling_size_MHz": 2.6, "highest_NQR_line_MHz": 0.739}, "O21": {"Vzz_1e21_V_per_m2": 8.46, "asymmetry": 0.74, "isotope": "17O", "quadrupole_coupling_size_MHz": 5.23, "highest_NQR_line_MHz": 1.45}, "O22": {"Vzz_1e21_V_per_m2": 8.87, "asymmetry": 0.44, "isotope": "17O", "quadrupole_coupling_size_MHz": 5.49, "highest_NQR_line_MHz": 1.59}, "O23": {"Vzz_1e21_V_per_m2": 9.77, "asymmetry": 0.08, "isotope": "17O", "quadrupole_coupling_size_MHz": 6.05, "highest_NQR_line_MHz": 1.81}, "O24": {"Vzz_1e21_V_per_m2": 9.84, "asymmetry": 0.03, "isotope": "17O", "quadrupole_coupling_size_MHz": 6.09, "highest_NQR_line_MHz": 1.83}, "O25": {"Vzz_1e21_V_per_m2": -8.91, "asymmetry": 0.99, "isotope": "17O", "quadrupole_coupling_size_MHz": 5.51, "highest_NQR_line_MHz": 1.46}, "O26": {"Vzz_1e21_V_per_m2": 8.84, "asymmetry": 0.49, "isotope": "17O", "quadrupole_coupling_size_MHz": 5.47, "highest_NQR_line_MHz": 1.57}, "O27": {"Vzz_1e21_V_per_m2": -4.2, "asymmetry": 0.6, "isotope": "17O", "quadrupole_coupling_size_MHz": 2.6, "highest_NQR_line_MHz": 0.735}, "O28": {"Vzz_1e21_V_per_m2": 5.54, "asymmetry": 0.58, "isotope": "17O", "quadrupole_coupling_size_MHz": 3.43, "highest_NQR_line_MHz": 0.972}}}, "structure": {"cell": {"a": 7.921, "b": 9.027, "c": 9.399, "alpha": 66.4, "beta": 89.84, "gamma": 89.97}, "sites": [["Ca", "1a", 0, 0, 0], ["Ca", "1a", 0.0653, 0.5051, 0.4974], ["Ca", "1a", 0.2044, 0.2515, 0.2708], ["Ca", "1a", 0.3651, 0.6603, 0.6778], ["Ca", "1a", 0.5008, 0.412, 0.4417], ["Ca", "1a", 0.563, 0.9114, 0.9435], ["Ca", "1a", 0.7046, 0.1603, 0.1765], ["Ca", "1a", 0.8627, 0.7597, 0.7625], ["Zn", "1a", 0.1929, 0.6291, 0.0848], ["Zn", "1a", 0.3778, 0.2851, 0.8585], ["Zn", "1a", 0.691, 0.7867, 0.3605], ["Zn", "1a", 0.8748, 0.1296, 0.583], ["Ge", "1a", 0.0515, 0.4291, 0.8937], ["Ge", "1a", 0.2372, 0.0844, 0.6784], ["Ge", "1a", 0.3288, 0.8311, 0.2661], ["Ge", "1a", 0.7358, 0.3308, 0.7631], ["Ge", "1a", 0.8269, 0.585, 0.1777], ["Si", "1a", 0.0114, 0.9291, 0.3894], ["Si", "1a", 0.5119, 0.4848, 0.0534], ["Si", "1a", 0.5533, 0.9861, 0.5533], ["O", "1a", 0.006, 0.7608, 0.5389], ["O", "1a", 0.0242, 0.498, 0.2444], ["O", "1a", 0.0396, -0.0012, 0.7461], ["O", "1a", 0.0522, 0.2486, 0.0543], ["O", "1a", 0.1089, 0.6139, 0.8999], ["O", "1a", 0.186, 0.4244, 0.7469], ["O", "1a", 0.2071, 0.9703, 0.3172], ["O", "1a", 0.2221, 0.8268, 0.1057], ["O", "1a", 0.2365, 0.2686, 0.5171], ["O", "1a", 0.3308, 0.6459, 0.4257], ["O", "1a", 0.3419, 0.0867, 0.8407], ["O", "1a", 0.359, 0.9439, 0.6286], ["O", "1a", 0.3852, 0.4878, 0.1904], ["O", "1a", 0.4619, 0.3184, 0.0346], ["O", "1a", 0.5076, 0.6532, 0.9041], ["O", "1a", 0.5258, 0.9175, 0.1968], ["O", "1a", 0.5389, 0.4144, 0.6922], ["O", "1a", 0.5571, 0.1529, 0.402], ["O", "1a", 0.6045, 0.8185, 0.5371], ["O", "1a", 0.6785, 0.9923, 0.6893], ["O", "1a", 0.7057, 0.4432, 0.1295], ["O", "1a", 0.7221, 0.5887, 0.3398], ["O", "1a", 0.7362, 0.1464, 0.9244], ["O", "1a", 0.8272, 0.7696, 0.017], ["O", "1a", 0.8439, 0.478, 0.8127], ["O", "1a", 0.8481, 0.3272, 0.6046], ["O", "1a", 0.8862, 0.9247, 0.2529], ["O", "1a", 0.9611, 0.0956, 0.408]], "relaxed_in": "r²SCAN", "starting_structure": "a calculated one from the Materials Project"}, "ground_state": {"method": "r²SCAN", "program": "dft", "energy_above_hull_meV_per_atom": 3, "magnetic_order": "none"}, "notes_on_the_results": {"notes": ["Where the asymmetry is near 1, Vzz's sign and axis say little."]}, "run_times": {"this_property": ["r²SCAN single point with electric field gradients (48 atoms, 64 k-points): 76 s on 16 vCPUs (AMD EPYC)."]}}